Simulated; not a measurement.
{"formula": "Sb3TeSe6", "space_group": "P2_1/m", "property": "Bader charges", "method": {"name": "r²SCAN+rVV10, with Bader's analysis of the density", "program": "our DFT code", "known_error": "In our tests on over 100 crystals, our DFT code's and VASP's mean charges of an element differed by 0.01 e in the median, and by about 0.3 e at most, in perchlorates, where our DFT code's match a calculation with all the electrons."}, "notes": ["Sites are numbered by element in the order of the structure's list, and are given only where an element's atoms differ by 0.05 e or more.", "A Bader charge is not an oxidation state: in a salt it's usually smaller, and in an alloy it also counts how the atoms share the space.", "Our own script averages the atoms' charges, and gives any maximum of the density on a bond between two like atoms of a non-metal or metalloid to those atoms.", "Electrons between the atoms, as in an electride, count as an atom's unless the density has a maximum there.", "The values leave out spin–orbit coupling."], "values": {"mean_charges_e": {"Sb": 1.0, "Te": 0.63, "Se": -0.6}, "charges_of_unlike_sites_e": {"Sb1": 0.92, "Sb2": 1.03, "Sb3": 1.05, "Se1": -0.43, "Se2": -0.66, "Se3": -0.68, "Se4": -0.71, "Se5": -0.52, "Se6": -0.64}, "mean_basin_volumes_Å3": {"Sb": 23.9, "Te": 28.4, "Se": 32.4}}, "structure": {"cell": {"a": 11.933, "b": 4.264, "c": 12.201, "beta": 108.36}, "sites": [["Sb", "2e", 0.0663, 0.25, 0.3446], ["Sb", "2e", 0.4232, 0.25, 0.8642], ["Sb", "2e", 0.6445, 0.25, 0.5611], ["Te", "2e", 0.8483, 0.25, 0.0389], ["Se", "2e", 0.0276, 0.25, 0.8758], ["Se", "2e", 0.2492, 0.25, 0.2729], ["Se", "2e", 0.403, 0.25, 0.0721], ["Se", "2e", 0.4296, 0.25, 0.6033], ["Se", "2e", 0.753, 0.25, 0.2009], ["Se", "2e", 0.8698, 0.25, 0.51]], "relaxed_in": "r²SCAN+rVV10", "starting_structure": "a calculated one from the Alexandria database"}, "ground_state": {"method": "r²SCAN+rVV10", "program": "our DFT code", "energy_above_hull_meV_per_atom": 80, "magnetic_order": "none"}, "notes_on_the_results": {"notes": ["The remaining notes are on the crystal's structure and ground state.", "Spin–orbit coupling takes the ground state's density of states at the Fermi level from 0.09 to 0.11 per eV per atom."]}, "run_times": {"this_property": ["Our DFT code, r²SCAN+rVV10 single point with Bader charges (20 atoms, 144 k-points): 56 s on 16 vCPUs (AMD EPYC)."]}}